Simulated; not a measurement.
{"formula": "Li2PbO3", "space_group": "C2/c", "property": "Seebeck coefficient against doping and temperature", "of": {"carriers": "holes"}, "method": {"name": "Boltzmann equation at a constant relaxation time, on r²SCAN's bands with spin–orbit coupling", "program": "The DFT code and BoltzTraP2 26.3.1", "known_error": "In our only tests with gaps over 1 eV in r²SCAN, on three oxides and TiCoSb, whose gaps reach 2.2 eV, it fell short of all 14 measured coefficients, typically by a third. Our checks add no k-points between the lines that a note describes, so a value can occasionally be off by several times what they show, above all where many bands cross near an edge, as in a supercell."}, "notes": ["Each mass is that of one parabolic band with as many holes and the same conductivity or Seebeck coefficient.", "The values without an axis are for grains of all orientations side by side. In so low a symmetry the axes are the conductivity's principal ones, which are found anew at each doping and temperature.", "While one sign of carrier conducts, the coefficient depends on how the relaxation time changes with energy, and not on its length. The second set of values has scattering in proportion to the density of states, which in doped crystals missed measurements by more, nearly always falling short, and sometimes had the wrong sign.", "Doping only moves the Fermi level in the static crystal's bands, which is crude at 10²¹ per cm³. Phonon drag and polarons are left out, and whether the crystal can be so doped or so heated isn't calculated.", "The remaining notes are on the crystal's structure and ground state.", "The gap in r²SCAN is typically 20 to 30% too narrow, by our tests."], "caution": "Some of these results are doubtful; see the notes after them.", "values": {"net_doping_per_cm3": [1e+18, 1e+19, 1e+20, 1e+21], "seebeck_coefficient_microvolt_per_K": {"300 K": [801, 602, 404, 210], "600 K": [869, 671, 472, 275], "900 K": [904, 706, 508, 309]}, "seebeck_coefficient_with_scattering_by_density_of_states_microvolt_per_K": {"300 K": [764, 565, 367, 174], "600 K": [840, 642, 444, 248], "900 K": [884, 687, 488, 291]}, "seebeck_coefficient_by_axis_microvolt_per_K": {"best conducting": {"300 K": [789, 591, 393, 199], "600 K": [858, 659, null, null], "900 K": [null, null, null, null]}, "second": {"300 K": [809, 611, 413, 216], "600 K": [875, 676, 478, 280], "900 K": [910, 711, 513, 315]}, "third": {"300 K": [817, 619, 421, 227], "600 K": [884, 685, 487, 289], "900 K": [917, 718, 520, 322]}}, "conductivity_over_relaxation_time_1e18_per_ohm_m_s": {"300 K": [0.0096, 0.096, 0.95, 9.0], "600 K": [0.0069, 0.069, 0.69, 6.7], "900 K": [null, null, null, null]}, "conductivity_over_relaxation_time_by_axis_1e18_per_ohm_m_s": {"best conducting": {"300 K": [0.015, 0.15, 1.5, 13], "600 K": [0.0096, 0.096, null, null], "900 K": [null, null, null, null]}, "second": {"300 K": [0.008, 0.08, 0.8, 7.7], "600 K": [0.0061, 0.061, 0.61, 5.9], "900 K": [0.0049, 0.049, 0.49, 4.8]}, "third": {"300 K": [0.0061, 0.061, 0.61, 6.0], "600 K": [0.005, 0.05, 0.5, 4.9], "900 K": [0.0042, 0.042, 0.42, 4.1]}}, "fermi_level_below_the_valence_band_top_eV": {"300 K": [-0.18, -0.12, -0.06, 0.0], "600 K": [-0.42, -0.3, -0.18, -0.06], "900 K": [-0.68, -0.5, -0.32, -0.14]}, "conductivity_mass_in_electron_masses": {"300 K": [2.9, 2.9, 3.0, 3.1], "600 K": [4.1, 4.1, 4.1, 4.2], "900 K": [null, null, null, null]}, "seebeck_mass_in_electron_masses": {"300 K": [11, 11, 11, 10], "600 K": [9.2, 9.2, 9.1, 9.0], "900 K": [8.0, 8.0, 8.0, 7.9]}, "highest_power_factor_over_relaxation_time_1e10_W_per_m_K2_s": {"300 K": 40, "600 K": 50, "900 K": null}, "doping_at_that_power_factor_per_cm3": {"300 K": 1e+21, "600 K": 1e+21, "900 K": null}, "seebeck_coefficient_at_that_power_factor_microvolt_per_K": {"300 K": 210, "600 K": 275, "900 K": null}, "gap_of_these_bands_eV": 2.14}, "structure": {"cell": {"a": 5.478, "b": 9.491, "c": 10.162, "beta": 100.23}, "sites": [["Li", "4c", 0.25, 0.25, 0], ["Li", "4e", 0, 0.5849, 0.25], ["Li", "8f", 0.2286, 0.4245, 0.4988], ["Pb", "4e", 0, 0.2488, 0.25], ["Pb", "4e", 0, 0.9162, 0.25], ["O", "8f", 0.121, 0.0819, 0.1287], ["O", "8f", 0.1292, 0.4109, 0.1249], ["O", "8f", 0.131, 0.2463, 0.6285]], "relaxed_in": "r²SCAN", "starting_structure": "a calculated one from the Open Quantum Materials Database"}, "ground_state": {"method": "r²SCAN", "program": "dft", "energy_above_hull_meV_per_atom": 9, "magnetic_order": "none"}, "notes_on_the_results": {"notes": ["The bands have a gap of 2.14 eV, against a gap of 2.13 eV without spin–orbit coupling.", "Within 0.3 eV of their top, the valence bands have maxima at the zone-boundary point k = (0, 1, 0) (one valley), at the zone-boundary point k = (0, 1, 0) (one valley, 0.03 eV lower), at Γ (one valley, 0.03 eV lower), at a point near k = (0.55, 0, −0.22) (2 valleys, 0.04 eV lower) and further off at other points. Here k is in the reciprocal axes of the conventional cell. Valleys with a barrier of under 15 meV between them count as one. Where two bands cross, the interpolation can make the crossing look like a valley.", "The sums count the calculated bands' states within 1.2 eV of the band edges, with BoltzTraP2's limit on the Fermi function's argument (fd._FD_XMAX) set to 60. For the second set, our script finds the mean squared velocity at each energy in bins of 0.005 meV, on up to eight randomly shifted k-meshes.", "BoltzTraP2 interpolated the bands from 817 k-points that symmetry leaves distinct, and misses further points near the edges by about 3 meV. The crystal's lattice planes lie up to 10.0 Å apart, so each k-point near a band edge was put on a line of 12 across the zone, at right angles to those planes. As a check, the sums were repeated with lines of half as many, and with a Fourier series that is smoother from one line to the next, each time with other random shifts. That changes the given tables of Seebeck coefficients and conductivities by 5% or less, with a coefficient's size taken as at least 86 μV/K and at most 500. Any that it changes by over 5%, or doesn't give, is null, as is an axis's coefficient wherever its conductivity is. So is any mass or power factor that rests on one, or itself changes by over 10%, or whose best doping isn't settled.", "The highest power factor is sought among the dopings of 10¹⁷ to 10²¹ per cm³ that give the coefficient the carriers' own sign, and leave the Fermi level within 0.5 eV of the gap. At 300 and 600 K it is still rising at one of those limits.", "The remaining notes are on the crystal's structure and ground state.", "The crystal lies 9 meV per atom above another structure of this formula, one from the Materials Project in space group C2/c too but with its atoms arranged differently."]}, "run_times": {"this_property": ["r²SCAN+SOC single point with band energies, 3 runs (24 atoms, 40 k-points): from 17 s (bands at 47 k-points) to 2.2 min (bands at 246 k-points) on 16 vCPUs, summing to 3.2 min.", "r²SCAN+SOC single point with band energies, 3 runs (24 atoms, 40 k-points): from 70 s (bands at 169 k-points) to 98 s (bands at 170 k-points) on 16 vCPUs (Intel Xeon), summing to 4.2 min.", "BoltzTraP2, band interpolation and Boltzmann transport, 3 runs (24 atoms, 20 bands): from 17 s to 21 s (both of those: 817 irreducible k-points) on 4 vCPUs (Intel Xeon), summing to 57 s.", "BoltzTraP2, band interpolation and search for valleys (24 atoms, 20 bands, 315 irreducible k-points): 3 s on 4 vCPUs (Intel Xeon).", "Together these used 2.0 vCPU-hours."]}}